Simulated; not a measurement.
{"film": "amorphous In–Ga–Zn oxide (In:Ga:Zn = 1:1:4)", "defect": "an oxygen vacancy", "method": "Plane-wave PAW DFT in VASP 6.6.1, with the potentials In_d, Ga_d_GW, Zn, O and H, at 450 eV, in a periodic amorphous cell of about 72 metal atoms, made self-consistent at the one k-point (¼, ¼, ¼). Each run begins with a rough one in PBEsol, which in a charged cell gives a BRMIX warning, as it starts from neutral atoms. Every run is a single point at a structure that r²SCAN relaxed in our DFT code, in a cell that a learned potential had quenched. A defect's structure is a minimum from a search about one site. It needn't be the lowest there, nor its charge the stable one. The cell has one defect for about 100 O, and a uniform background cancels any charge. Its O are matched to the perfect film's by the least movement, which also names any vacant site, and a distance from the defect is from the nearest of that site and its H. r²SCAN and LAK are meta-GGAs, and HSE06 is a screened hybrid. A shift is a core electron's binding energy, as XPS sees it, less its element's mean in the perfect cell. An initial-state shift has no hole, and is that of the depth of r²SCAN's 1s level, for the metals too. A shift with the hole comes from the cost in total energy of taking an electron from one atom's O 1s, In 3d, Ga 2p or Zn 2p shell and out of the cell, while the valence electrons relax, without spin, and the atoms and the other core electrons are held. That cost less the 1s level's depth is set against its mean over eight O, or two atoms of that metal, drawn at random from the perfect cell, and the difference is added to the initial-state shift. A defect's cell is aligned with the perfect one on the levels of the half of the atoms that lie furthest from the defect. The atoms described are any hydroxyl's O, the nearest metal to any H on metal and, where electrons are trapped, the nearby metal or pair of metals whose spheres gain most s electrons in r²SCAN. Beside an H, those must also match the metals that hold the electrons in our DFT code. If that leaves no O or no metal, the most changed one is added, which is that within 4 Å whose 1s level the defect moves most, up or down. In, Ga and Zn count as bonded to O within 2.65, 2.35 and 2.5 Å, and to H within 2.45, 2.2 and 2.25, and H to O within 1.3.", "film's_making": "The film is modelled by 6 cubic, periodic and stoichiometric cells of 156 atoms, with no surface and no hydrogen of their own. A learned potential cooled each from a melt, at 10 K/ps from 1,900 to 700 K, at no pressure. 2 more of this film's cells were dropped for beginning to crystallise. r²SCAN relaxed the cells to zero pressure, though a cube keeps a shear stress of about 1 GPa, and aged them: it put a vacancy (neutral, and +2) or a proton at each O, or a hydride beside each metal atom, relaxed, undid that and relaxed again, and kept any form that was over 0.04 eV lower with no O–O or metal–metal bond. A wider search can still find lower ones. A sputtered or ALD film isn't made so, and its structure may differ.", "known_errors": "An initial-state shift can have the wrong sign beside a defect: in our first 450 or so defects, r²SCAN's hole added 0.4 to 1.0 eV at a hydroxyl, and took 0.3 to 1.0 eV from a metal with trapped electrons, 0.2 ± 0.1 from a hydride's metal and 0.1 ± 0.2 from an O beside a vacancy. Beside a charged defect that was alone, with no free carriers, the shifts would be roughly 0.2 eV higher for each positive charge and lower for each negative one, which can be 100% of them, and that isn't added. The few drawn atoms leave the zero of the shifts with a hole unsure by about 0.04 eV, or 8% of a shift of 0.5 eV. In five defects' cells, a cutoff of 600 eV or four k-points moved r²SCAN's shifts by at most 0.01 eV, or 2% of their mean size. Between gases, such shifts were within about 5% of those of PySCF with all electrons, though each metal had only two or three gases. No larger cell was tried, and no second code has repeated a film.", "lab_check": "Against hydroxyls' measured O 1s shifts in eight crystalline hydroxides and oxyhydroxides, r²SCAN's were 14% (0.16 eV) off on average, mostly too small, which passes our bar of 25%. LAK's and HSE06's were 12% off. In amorphous InGaZnO₄, ZnGa₂O₄ and ZnAl₂O₄, seven separations of O 1s from a metal's line, less the same in that metal's own oxide, were 92% (0.23 eV) off in r²SCAN, which misses that bar, though the sources themselves scatter by 0.1 to 0.3 eV. The shifts of metal–metal bonds in GaSe and InSe had the right sign and were 33% too small, but are too few for a test. No shift at a vacancy or a hydride was checked.", "series": "XPS shifts: oxygen vacancies in amorphous In–Ga–Zn oxide (In:Ga:Zn = 1:1:4)", "cell": {"name": "cell 6, site 94", "atoms_with_no_defect": "In12 Ga12 Zn48 O84", "side_Å": 12.51, "film's_density_g/cm³": 5.7}, "charge": "+2", "metals_about_the_vacant_site_in_the_perfect_film": "InGaZn2", "atoms_within_4_Å_of_the_defect_or_described_below,_by_their_numbers_in_this_cell,_xyz_in_Å": "the vacant site: 0.00 0.00 0.00; O 148: -1.05 -0.56 -1.06; Zn 37: -0.17 1.50 -1.48; O 79: 1.64 1.16 -0.95; Zn 58: -2.20 -0.37 0.51; Ga 17: -0.01 -2.14 -0.90; O 119: 0.80 -2.14 0.77; In 7: 2.17 0.86 1.06; O 103: -1.35 -0.60 2.29; Ga 15: 0.21 -1.59 2.46; O 102: 1.22 -1.92 -2.25; Zn 68: 2.27 -0.19 -2.31; O 150: 1.55 -0.34 2.83; Ga 19: -2.02 -0.26 -2.68; O 153: -3.23 1.13 0.00; O 126: -1.05 3.13 -1.04; O 118: -1.10 1.27 -3.23; O 154: 1.70 2.31 2.47; O 143: -1.83 2.67 2.04; Zn 55: -2.52 2.92 0.24; O 141: -0.98 -3.73 -0.84; O 80: 3.80 -0.43 1.12", "atoms": [{"line": "O 1s of atom 148", "is": "the most changed O within 4 Å", "neighbours_(and_how_many_O_each_metal_has)": "Ga at 1.90 Å (4 O), Ga at 1.91 Å (4 O), Zn at 1.95 Å (4 O), Zn at 2.27 Å (4 O)", "from_the_defect_Å": 1.59, "in_the_perfect_film": "Ga at 1.84 Å (4 O), Ga at 1.88 Å (5 O), Zn at 2.02 Å (5 O), Zn at 2.25 Å (5 O)", "moved_from_there_Å": 1.06, "initial-state_shift_in_r²SCAN_eV": 1.16, "of_which_the_change_from_the_perfect_film_eV": 1.23, "shift_with_the_hole_eV": {"r²SCAN": 1.22, "LAK": 1.24, "HSE06": 1.27}}, {"line": "In 3d of atom 7", "is": "the most changed metal within 4 Å", "neighbours": "O at 2.08, 2.08, 2.10, 2.22 and 2.38 Å; nearest metal Zn at 3.00 Å", "from_the_defect_Å": 2.56, "in_the_perfect_film": "O at 2.08, 2.10, 2.11, 2.21 and 2.28 Å; nearest metal Zn at 3.06 Å", "moved_from_there_Å": 0.48, "initial-state_shift_in_r²SCAN_eV": 0.64, "of_which_the_change_from_the_perfect_film_eV": 0.56, "shift_with_the_hole_eV": {"r²SCAN": 0.58, "LAK": 0.58, "HSE06": 0.66}}], "other_atoms_within_4_Å": {"columns": "the atom (and its neighbours), its distance from the defect in Å, its initial-state shift in r²SCAN, and the change in that from the perfect film, in eV", "rows": ["Zn 37 (4 O) 2.11 0.92 0.49", "O 79 (InZn3) 2.22 1.14 0.89", "Zn 58 (4 O, was 5 O) 2.28 0.51 0.40", "Ga 17 (4 O, was 5 O) 2.32 0.56 0.30", "O 119 (Ga2Zn) 2.41 0.61 0.23", "O 103 (InGaZn2) 2.73 0.69 0.26", "Ga 15 (4 O) 2.94 0.37 0.13", "O 102 (GaZn3) 3.20 0.47 -0.01", "Zn 68 (4 O) 3.24 0.33 0.06", "O 150 (InGaZn2) 3.25 0.56 0.28", "Ga 19 (4 O) 3.37 0.51 0.33", "O 153 (GaZn2) 3.42 0.23 0.12", "O 126 (GaZn2, was InGaZn2) 3.46 0.24 -0.07", "O 118 (InGaZn2) 3.64 0.60 0.10", "O 154 (InZn3) 3.78 0.06 0.07", "O 143 (In2Zn2) 3.83 -0.62 0.03", "Zn 55 (4 O) 3.86 -0.25 -0.11", "O 141 (InGaZn2) 3.95 0.62 0.69", "O 80 (In2Zn2) 3.98 0.41 0.14"]}, "initial-state_shifts_in_r²SCAN_of_the_cell's_83_O": {"mean_change_from_the_perfect_film_of_the_13_within_4_Å_eV": 0.3, "greatest_eV": {"here": 1.16, "at_the_same_sites_in_the_perfect_film": 0.64}, "number_over_+0.8_eV": {"here": 2, "at_the_same_sites_in_the_perfect_film": 0}}, "rough_addition_to_the_shifts_beside_the_defect_if_it_were_alone,_with_no_background_or_free_carriers,_as_a_point_charge_in_the_film's_calculated_static_permittivity_eV": 0.44, "mean_seconds_for_one_hole_on_16_vCPUs,_with_the_last_two_starting_from_r²SCAN's_orbitals": {"the start in PBEsol": 250, "r²SCAN": 420, "LAK": 479, "HSE06": 2575}, "run_times": ["r²SCAN ground state, with core levels and field gradients, in VASP, 2 runs (155 to 156 atoms): 728 to 740 s each on 16 vCPUs (Intel Xeon).", "single points with a core hole in r²SCAN, then LAK, then HSE06, in VASP, 2 runs (155 atoms): 3,538 to 3,913 s each on 16 vCPUs (AMD EPYC, Intel Xeon).", "LAK ground state, with core levels and field gradients, in VASP (155 atoms): 934 s on 16 vCPUs (AMD EPYC).", "HSE06 ground state, with core levels and field gradients, in VASP (155 atoms): 2,409 s on 16 vCPUs (Intel Xeon)."]}